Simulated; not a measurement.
{"formula": "MgV8O20", "space_group": "Pm", "property": "magnetic ground state among collinear orders", "method": {"name": "r²SCAN+rVV10", "program": "dft", "known_error": "On oxides and halides that come out as metals without a U in our tests, it told rightly whether a magnet has a net moment or is an antiferromagnet in 25 of 44, and gave moments to 32 of 38 that have no magnetic order. Its competing phases and elements may have used any of our builds. Put on one zero, their energies agreed within 0.13 meV per atom in nine of ten, but about one magnetic run in fifty ended in another state."}, "notes": ["The moments are spins alone, and a site's is that within a sphere whose radius is about 0.4 of its atom's shortest bond.", "A label such as V1 counts that element's sites, in the structure's order.", "The polarisation is averaged over about 0.1 eV.", "Without a U, r²SCAN+rVV10 can turn an insulating oxide or halide with moments into a metal.", "r²SCAN+rVV10 can give a metal moments that are too large, or that the real one lacks, and can choose the wrong order."], "caution": "Some of these results are doubtful; see the notes after them.", "values": {"magnetic_order": "ferromagnetic", "kind_of_order_is_decided_in_this_method": false, "net_moment_μB_per_formula_unit": 2.0, "magnetisation_T": 0.066, "site_moments_μB": {"V1": 0.14, "V2": 0.07, "V3": 0.07, "V4": 0.26, "V5": 0.4, "V6": 0.38, "V7": 0.18, "V8": 0.14, "O10": -0.05, "O14": -0.07, "O19": -0.03, "O20": -0.07}, "spin_polarisation_at_fermi_level_percent": 100, "whole_band_gap_of_the_insulating_spin_eV": 2.64, "list_of_orders": [{"order": "parallel spins", "energy_meV_per_magnetic_atom": 0}, {"order": "spins opposed in none of the V4–V7 pairs at 3.05 Å, none of the V5–V5 pairs at 3.57 Å, none of the V5–V6 pairs at 4.74 Å and all of the V4–V5 pairs at 5.68 Å", "energy_meV_per_magnetic_atom": 0.9}, {"order": "spins opposed in none of the V4–V7 pairs at 3.05 Å, none of the V5–V5 pairs at 3.57 Å, all of the V5–V6 pairs at 4.74 Å and all of the V4–V5 pairs at 5.68 Å", "energy_meV_per_magnetic_atom": 1.3}]}, "structure": {"cell": {"a": 9.77, "b": 3.566, "c": 10.154, "beta": 90.19}, "sites": [["Mg", "1a", -0.001, 0, 0.0063], ["V", "1a", 0.0815, 0, 0.3993], ["V", "1a", 0.272, 0, 0.7528], ["V", "1a", 0.583, 0, 0.6689], ["V", "1a", 0.7764, 0, 0.2876], ["V", "1b", 0.0183, 0.5, 0.7656], ["V", "1b", 0.2161, 0.5, 0.1922], ["V", "1b", 0.5247, 0.5, 0.2645], ["V", "1b", 0.715, 0.5, 0.8769], ["O", "1a", 0.0681, 0, 0.8171], ["O", "1a", 0.1445, 0, 0.5439], ["O", "1a", 0.2154, 0, 0.2492], ["O", "1a", 0.3524, 0, 0.8874], ["O", "1a", 0.4053, 0, 0.635], ["O", "1a", 0.5822, 0, 0.2386], ["O", "1a", 0.6555, 0, 0.5308], ["O", "1a", 0.7178, 0, 0.818], ["O", "1a", 0.8724, 0, 0.1562], ["O", "1a", 0.9043, 0, 0.4152], ["O", "1b", 0.0925, 0.5, 0.342], ["O", "1b", 0.1156, 0.5, 0.0576], ["O", "1b", 0.2153, 0.5, 0.7308], ["O", "1b", 0.3891, 0.5, 0.1455], ["O", "1b", 0.4401, 0.5, 0.3963], ["O", "1b", 0.5843, 0.5, 0.7304], ["O", "1b", 0.6423, 0.5, 0.015], ["O", "1b", 0.7275, 0.5, 0.3118], ["O", "1b", 0.8978, 0.5, 0.9135], ["O", "1b", 0.9174, 0.5, 0.6449]], "relaxed_in": "r²SCAN+rVV10", "starting_structure": "a calculated one from the Materials Project"}, "ground_state": {"method": "r²SCAN+rVV10", "program": "dft", "energy_above_hull_meV_per_atom": 45}, "notes_on_the_results": {"notes": ["By their coarse meshes of k-points, the list's energies can be several meV off.", "The magnetic order is undecided, since the lowest states are too close to rank with confidence. One of them has a net moment of 1.0 μB per formula unit, and the values are for another. The pairs that O bridges at over 140° are V–O–V at 3.57 Å (142 to 146°).", "No state is clearly lower than this one, of those found from 24 collinear starts. The list's distances and energies, per magnetic atom, are from rougher runs with fewer k-points, on the structure relaxed from parallel spins. With the two compared states relaxed and with the full k-points, the best other state (spins opposed in none of the V4–V7 pairs at 3.05 Å, all of V5–V5 at 3.57 Å, none of V5–V6 at 4.74 Å and half of V4–V5 at 5.68 Å) lies 0.5 meV per magnetic atom lower. That is so slight that parallel spins are shown by convention. The list leaves out further states, from +3.6 up. The atoms that count as magnetic here are 3/8 of the V.", "The ground state's Fermi level lies about 0.6 eV above a gap of about 1.7 eV, with 2 electrons between them for every 29 atoms. It is a half-metal, with its gap in the minority spin."]}}